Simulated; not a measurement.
{"formula": "Hf2Se3S3", "space_group": "Pm", "property": "electric field gradients and quadrupole couplings", "method": {"name": "r²SCAN+rVV10", "program": "dft", "known_error": "In our tests on 74 crystals, 83 quadrupole couplings of various elements lay typically 10% from the measured ones, and within 25% four times in five, though small ones can be far off."}, "notes": ["The gradients are for atoms at rest. Vzz is the tensor's principal value of largest size. A coupling is the size of eQVzz/h, for the isotope's tabulated quadrupole moment Q (Stone, IAEA, INDC(NDS)-0833, 2021). A site's number counts its element's sites in the structure's order.", "Spin–orbit coupling is left out, which can move the gradients at and beside Hf. In our tests it moved some heavy elements' by next to nothing, and Bi's in Bi₂Se₃ by over half."], "caution": "The crystal's structure or ground state is in some doubt; see the notes after the results.", "values": {"sites": {"Hf1": {"Vzz_1e21_V_per_m2": -2.68, "asymmetry": 0.33, "isotope": "177Hf", "quadrupole_coupling_size_MHz": 219, "highest_NQR_line_MHz": 46.3}, "Hf2": {"Vzz_1e21_V_per_m2": 2.01, "asymmetry": 0.72, "isotope": "177Hf", "quadrupole_coupling_size_MHz": 164, "highest_NQR_line_MHz": 33.2}, "Se1": {"Vzz_1e21_V_per_m2": 55.7, "asymmetry": 0.07}, "Se2": {"Vzz_1e21_V_per_m2": -5.14, "asymmetry": 0.4}, "Se3": {"Vzz_1e21_V_per_m2": -4.58, "asymmetry": 0.48}, "S1": {"Vzz_1e21_V_per_m2": 21.0, "asymmetry": 0.1, "Vzz_axis": "towards a neighbouring Se", "isotope": "33S", "quadrupole_coupling_size_MHz": 35.3, "highest_NQR_line_MHz": 17.7}, "S2": {"Vzz_1e21_V_per_m2": 23.1, "asymmetry": 0.14, "Vzz_axis": "towards a neighbouring S", "isotope": "33S", "quadrupole_coupling_size_MHz": 38.7, "highest_NQR_line_MHz": 19.4}, "S3": {"Vzz_1e21_V_per_m2": 23.2, "asymmetry": 0.14, "Vzz_axis": "towards a neighbouring S", "isotope": "33S", "quadrupole_coupling_size_MHz": 38.9, "highest_NQR_line_MHz": 19.5}}}, "structure": {"cell": {"a": 5.304, "b": 3.669, "c": 9.308, "beta": 97.9}, "sites": [["Hf", "1a", 0, 0, 0], ["Hf", "1b", 0.425, 0.5, 0.6785], ["Se", "1a", 0.1709, 0, 0.4957], ["Se", "1a", 0.4748, 0, 0.8953], ["Se", "1b", 0.9495, 0.5, 0.7838], ["S", "1a", 0.5958, 0, 0.5216], ["S", "1b", 0.238, 0.5, 0.1625], ["S", "1b", 0.8454, 0.5, 0.1655]], "relaxed_in": "r²SCAN+rVV10", "starting_structure": "a calculated one from the Materials Project"}, "ground_state": {"method": "r²SCAN+rVV10", "program": "dft", "energy_above_hull_meV_per_atom": 63, "magnetic_order": "none"}, "notes_on_the_results": {"notes": ["By Löwdin's projections, S1's p orbital along the axis of Vzz holds 1.12 electrons, and the two across it 1.62 each on average; S2's p orbital along the axis of Vzz holds 1.06 electrons, and the two across it 1.62 each on average; S3's p orbital along the axis of Vzz holds 1.05 electrons, and the two across it 1.63 each on average. These counts move charge from anions to cations, so they compare only between sites with like neighbours, and to about 0.03 electron. In our tests such counts followed large changes of a gradient, but not always those of about 10%.", "The remaining notes are on the crystal's structure and ground state.", "At its size, the gap in r²SCAN+rVV10 is typically 20 to 40% too narrow, by our tests, and can be under half the real one."]}, "run_times": {"this_property": ["r²SCAN+rVV10 single point with electric field gradients (8 atoms, 210 k-points): 27 s on 4 vCPUs (AMD EPYC).", "r²SCAN+rVV10 single point (8 atoms, 210 k-points): 42 s on 4 vCPUs (AMD EPYC).", "Together these used 4.6 vCPU-minutes."]}}